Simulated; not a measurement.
{"formula": "La5Sn3N", "space_group": "P6_3/mcm", "property": "electric field gradients and quadrupole couplings", "method": {"name": "r²SCAN", "program": "dft", "known_error": "In our tests on 74 crystals, 83 quadrupole couplings of various elements lay typically 10% from the measured ones, and within 25% four times in five, though small ones can be far off."}, "notes": ["The gradients are for atoms at rest. Vzz is the tensor's principal value of largest size. A coupling is the size of eQVzz/h, for the isotope's tabulated quadrupole moment Q (Stone, IAEA, INDC(NDS)-0833, 2021). A site's number counts its element's sites in the structure's order.", "Spin–orbit coupling is left out, which can move the gradients at and beside Sn. In our tests it moved some heavy elements' by next to nothing, and Bi's in Bi₂Se₃ by over half."], "caution": "Some of these results are doubtful; see the notes after them.", "values": {"sites": {"La1": {"Vzz_1e21_V_per_m2": 6.49, "asymmetry": 0.0, "isotope": "139La", "quadrupole_coupling_size_MHz": 32.3, "highest_NQR_line_MHz": 6.93}, "La2": {"Vzz_1e21_V_per_m2": -3.4, "asymmetry": 0.78, "isotope": "139La", "quadrupole_coupling_size_MHz": 16.9, "highest_NQR_line_MHz": 3.4}, "Sn": {"Vzz_1e21_V_per_m2": 10.2, "asymmetry": 0.33}, "N": {"Vzz_1e21_V_per_m2": -0.08, "asymmetry": 0.0, "Vzz_axis": "along c", "isotope": "14N", "quadrupole_coupling_size_MHz": 0.04, "highest_NQR_line_MHz": 0.03}}}, "structure": {"cell": {"a": 9.44, "c": 6.929}, "sites": [["La", "4d", "1/3", "2/3", 0], ["La", "6g", 0.2145, 0, 0.25], ["Sn", "6g", 0.5953, 0, 0.25], ["N", "2b", 0, 0, 0]], "relaxed_in": "r²SCAN", "starting_structure": "a calculated one from the Alexandria database"}, "ground_state": {"method": "r²SCAN", "program": "dft", "energy_above_hull_meV_per_atom": 8, "magnetic_order": "none"}, "notes_on_the_results": {"notes": ["By Löwdin's projections, N's p orbital along the axis of Vzz holds 1.36 electrons, and the two across it 1.38 each on average. These counts move charge from anions to cations, so they compare only between sites with like neighbours, and to about 0.03 electron. In our tests an imbalance of under 0.2 electron followed the gradient poorly.", "At La1, La2 and Sn, a coarser mesh of k-points may change the gradient by up to a quarter, or by 0.04 × 10²¹ V/m² where it is small."]}, "run_times": {"this_property": ["r²SCAN single point with electric field gradients (18 atoms, 441 k-points): 18 s on 16 vCPUs (AMD EPYC).", "r²SCAN single point with electric field gradients (18 atoms, 189 k-points): 36 s on 4 vCPUs (AMD EPYC).", "r²SCAN single point (18 atoms, 189 k-points): 55 s on 4 vCPUs (AMD EPYC).", "Together these used 11 vCPU-minutes."]}}